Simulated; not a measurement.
{"formula": "YNb(PO4)2(SO4)", "space_group": "Cc", "property": "Bader charges", "method": {"name": "r²SCAN, with Bader's analysis of the density", "program": "our DFT code", "known_error": "In our tests on over 100 crystals, our DFT code's and VASP's mean charges of an element differed by 0.01 e in the median, and by about 0.3 e at most, in perchlorates, where our DFT code's match a calculation with all the electrons."}, "notes": ["Sites are numbered by element in the order of the structure's list, and are given only where an element's atoms differ by 0.05 e or more.", "A Bader charge is not an oxidation state: in a salt it's usually smaller, and in an alloy it also counts how the atoms share the space.", "Our own script averages the atoms' charges, and gives any maximum of the density on a bond between two like atoms of a non-metal or metalloid to those atoms.", "The remaining notes are on the crystal's structure and ground state.", "The gap in r²SCAN is typically 20 to 30% too narrow, by our tests."], "values": {"mean_charges_e": {"Y": 2.39, "Nb": 2.99, "P": 3.9, "S": 4.16, "O": -1.45}, "charges_of_unlike_sites_e": {"O1": -1.54, "O2": -1.54, "O3": -1.41, "O4": -1.44, "O5": -1.39, "O6": -1.36, "O7": -1.38, "O8": -1.4, "O9": -1.44, "O10": -1.39, "O11": -1.54, "O12": -1.54}, "mean_basin_volumes_Å3": {"Y": 12.8, "Nb": 9.2, "P": 2.8, "S": 3.4, "O": 17.0}}, "structure": {"cell": {"a": 15.516, "b": 8.941, "c": 9.257, "beta": 124.94}, "sites": [["Y", "4a", -0.0037, 0.2493, -0.0095], ["Nb", "4a", 0.217, 0.2614, 0.6495], ["P", "4a", 0.1259, 0.4718, 0.8345], ["P", "4a", 0.4655, 0.3673, 0.8286], ["S", "4a", 0.2442, 0.0814, 0.3399], ["O", "4a", 0.0509, 0.4373, 0.1764], ["O", "4a", 0.0769, 0.3584, 0.8848], ["O", "4a", 0.0673, 0.2112, 0.4883], ["O", "4a", 0.1588, 0.1605, 0.1888], ["O", "4a", 0.2013, 0.4218, 0.4962], ["O", "4a", 0.2013, 0.3873, 0.798], ["O", "4a", 0.2312, 0.0834, 0.8046], ["O", "4a", 0.2432, 0.106, 0.498], ["O", "4a", 0.3437, 0.1262, 0.3714], ["O", "4a", 0.3686, 0.2798, 0.8005], ["O", "4a", 0.4606, 0.4735, 0.3739], ["O", "4a", 0.4617, 0.3515, 0.6648]], "relaxed_in": "r²SCAN", "starting_structure": "a calculated one from the Materials Project"}, "ground_state": {"method": "r²SCAN", "program": "our DFT code", "energy_above_hull_meV_per_atom": 42, "magnetic_order": "none"}, "notes_on_the_results": {"notes": ["The basins leave out 11% of the cell, where the density is under 0.001 electrons per bohr³."]}, "run_times": {"this_property": ["Our DFT code, r²SCAN single point with Bader charges (34 atoms, 72 k-points): 32 s on 16 vCPUs (AMD EPYC)."]}}